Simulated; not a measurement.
{"formula": "KTl2PuBr6", "space_group": "P2_1/c", "property": "magnetic ground state among collinear orders", "method": {"name": "r²SCAN+U (U = 1 eV on Pu)", "program": "dft", "known_error": "Our tests don't give its error for the magnetic order of a compound of Np or Pu, and it can choose the wrong order, or give one to a crystal that really has none."}, "notes": ["The moments are spins alone, and a site's is that within a sphere whose radius is about 0.4 of its atom's shortest bond.", "The values with spin–orbit coupling rest on a further run, with no atom moved and the spins started along c. All the others leave it out. A small change in an actinide's spin doesn't show that the coupling matters little.", "The moments on plutonium are the spins alone, without the orbital moment, which opposes the spin and is usually as large or larger. The real moments on plutonium, and their order, may be quite different, or they may vanish. With five 5f electrons plutonium's real moment is about 1 μB at most, and with six it is zero, so a larger spin here doesn't mean a larger real moment.", "With spin–orbit coupling a gap in r²SCAN+U is usually too narrow, so it needn't be nearer the real one than the gap without."], "caution": "Some of these results are doubtful; see the notes after them.", "values": {"magnetic_order": "ferromagnetic", "kind_of_order_is_decided_in_this_method": false, "net_moment_μB_per_formula_unit": 5.0, "magnetisation_T": 0.16, "site_moments_μB": {"Pu": 4.81}, "with_spin_orbit": {"sizes_of_spin_moments_μB": {"Pu": 4.64}, "net_spin_moment_μB_per_formula_unit": 4.85}, "without_it_on_the_same_k_points": {"sizes_of_spin_moments_μB": {"Pu": 4.81}, "net_spin_moment_μB_per_formula_unit": 5.0}, "list_of_orders": [{"order": "parallel spins", "energy_meV_per_magnetic_atom": 0}, {"order": "spins opposed in all of the Pu–Pu pairs at 7.70 Å and none at 7.86 Å", "energy_meV_per_magnetic_atom": 0.0}, {"order": "spins opposed in all of the Pu–Pu pairs at 7.70 Å and all at 7.86 Å", "energy_meV_per_magnetic_atom": 0.0}, {"order": "spins opposed in none of the Pu–Pu pairs at 7.70 Å and half at 7.86 Å", "energy_meV_per_magnetic_atom": 0.1}]}, "structure": {"cell": {"a": 7.696, "b": 8.604, "c": 13.162, "beta": 121.76}, "sites": [["K", "2a", 0, 0, 0], ["Tl", "4e", 0.2004, 0.0867, 0.7355], ["Pu", "2d", 0.5, 0, 0.5], ["Br", "4e", 0.1407, 0.1679, 0.4518], ["Br", "4e", 0.262, 0.7149, 0.4216], ["Br", "4e", 0.4062, 0.0614, 0.2613]], "relaxed_in": "r²SCAN+U (U = 1 eV on Pu)", "starting_structure": "a calculated one from the Alexandria database"}, "ground_state": {"method": "r²SCAN+U", "program": "dft", "energy_above_hull_meV_per_atom": 18}, "notes_on_the_results": {"notes": ["By their coarse meshes of k-points, the list's energies can be several meV off.", "The magnetic order is undecided, since the lowest states are too close to rank with confidence. One of them has opposed spins and no net moment, and the values are for another. The spins lie 7.7 Å or more apart and hardly couple, so they would be paramagnetic at all but the lowest temperatures.", "This is the lowest state found from six collinear starts. The list's distances and energies, per Pu, are from rougher runs with fewer k-points, on the structure relaxed from parallel spins. The list leaves out further states, from +0.1 up.", "The electrons with a U may settle in several states, and this is the lowest that a search found in this cell."]}}